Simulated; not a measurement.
{"formula": "ScVO4", "space_group": "Cmcm", "property": "Seebeck coefficient against doping and temperature", "of": {"carriers": "holes"}, "method": {"name": "Boltzmann equation at a constant relaxation time, on r²SCAN's bands with spin–orbit coupling", "program": "The DFT code and BoltzTraP2 26.3.1", "known_error": "In our only tests with gaps over 1 eV in r²SCAN, on three oxides and TiCoSb, whose gaps reach 2.2 eV, it fell short of all 14 measured coefficients, typically by a third."}, "notes": ["BoltzTraP2 interpolated the bands from 158 k-points that symmetry leaves distinct, and misses further points near the edges by about 1 meV.", "Each mass is that of one parabolic band with as many holes and the same conductivity or Seebeck coefficient.", "While one sign of carrier conducts, the coefficient depends on how the relaxation time changes with energy, and not on its length. The second set of values has scattering in proportion to the density of states, which in doped crystals missed measurements by more, nearly always falling short, and sometimes had the wrong sign.", "Doping only moves the Fermi level in the static crystal's bands, which is crude at 10²¹ per cm³. Phonon drag and polarons are left out, and whether the crystal can be so doped or so heated isn't calculated.", "The remaining notes are on the crystal's structure and ground state.", "In our tests on thirteen oxides of pentavalent V, the gap in r²SCAN was from 13% narrower than the measured one to 30% wider, and more often wider."], "caution": "Some of these results are doubtful; see the notes after them.", "structure": {"cell": {"a": 5.682, "b": 8.43, "c": 6.518}, "sites": [["Sc", "4a", 0, 0, 0], ["V", "4c", 0, 0.3599, 0.25], ["O", "8f", 0, 0.2449, 0.0433], ["O", "8g", 0.24, 0.9752, 0.25]], "relaxed_in": "r²SCAN", "starting_structure": "a calculated one from the Open Quantum Materials Database"}, "values": {"net_doping_per_cm3": [1e+18, 1e+19, 1e+20, 1e+21], "seebeck_coefficient_microvolt_per_K": {"300 K": [725, 527, 329, 134], "600 K": [784, 586, 387, 189], "900 K": [817, 619, 420, 222]}, "seebeck_coefficient_with_scattering_by_density_of_states_microvolt_per_K": {"300 K": [717, 519, 321, 127], "600 K": [770, 572, 373, 174], "900 K": [795, 597, 398, 198]}, "seebeck_coefficient_by_axis_microvolt_per_K": {"a": {"300 K": [722, 524, 325, 130], "600 K": [780, 581, 383, 185], "900 K": [811, 612, 414, 215]}, "b": {"300 K": [738, 540, 341, 144], "600 K": [793, 595, 396, 197], "900 K": [825, 626, 428, 229]}, "c": {"300 K": [745, 547, 349, 156], "600 K": [830, 633, 435, 241], "900 K": [893, 695, 497, 302]}}, "conductivity_over_relaxation_time_1e18_per_ohm_m_s": {"300 K": [0.012, 0.12, 1.2, 12], "600 K": [0.011, 0.11, 1.1, 11], "900 K": [0.01, 0.1, 1.0, 9.8]}, "conductivity_over_relaxation_time_by_axis_1e18_per_ohm_m_s": {"a": {"300 K": [0.029, 0.29, 2.9, 28], "600 K": [0.027, 0.27, 2.7, 26], "900 K": [0.023, 0.23, 2.3, 22]}, "b": {"300 K": [0.0061, 0.061, 0.61, 6.5], "600 K": [0.0063, 0.063, 0.63, 6.3], "900 K": [0.0059, 0.059, 0.59, 5.8]}, "c": {"300 K": [0.0009, 0.009, 0.091, 0.98], "600 K": [0.0011, 0.011, 0.11, 1.2], "900 K": [0.0013, 0.013, 0.13, 1.4]}}, "fermi_level_below_the_valence_band_top_eV": {"300 K": [-0.17, -0.11, -0.04, 0.04], "600 K": [-0.37, -0.25, -0.13, 0.01], "900 K": [-0.59, -0.41, -0.23, -0.04]}, "conductivity_mass_in_electron_masses": {"300 K": [2.4, 2.4, 2.4, 2.4], "600 K": [2.5, 2.5, 2.5, 2.5], "900 K": [2.8, 2.8, 2.8, 2.9]}, "seebeck_mass_in_electron_masses": {"300 K": [6.0, 6.0, 5.9, 5.2], "600 K": [4.7, 4.7, 4.7, 4.4], "900 K": [4.1, 4.1, 4.1, 3.9]}, "highest_power_factor_over_relaxation_time_1e10_W_per_m_K2_s": {"300 K": 22, "600 K": 40, "900 K": 49}, "doping_at_that_power_factor_per_cm3": {"300 K": 7e+20, "600 K": 1e+21, "900 K": 1e+21}, "seebeck_coefficient_at_that_power_factor_microvolt_per_K": {"300 K": 168, "600 K": 189, "900 K": 222}, "gap_of_these_bands_eV": 3.44}, "ground_state": {"method": "r²SCAN", "program": "dft", "energy_above_hull_meV_per_atom": 13, "magnetic_order": "none"}, "notes_on_the_results": {"notes": ["The bands have a gap of 3.44 eV, against a gap of 3.44 eV without spin–orbit coupling.", "Within 0.3 eV of their top, the valence bands have maxima at the zone-boundary point k = (0, 0, 0.5) (one valley, shared by 2 bands), at the zone-boundary point k = (0.5, 0.5, 0) (2 valleys, 0.28 eV lower) and at the zone-boundary point k = (0, 1, 0) (one valley, 0.30 eV lower). Here k is in the reciprocal axes of the conventional cell. Valleys with a barrier of under 15 meV between them count as one.", "The values without an axis are for grains of all orientations side by side. It can conduct under 5% as well along c as it does at best, so the coefficient there is of little use.", "The highest power factor is sought among the dopings of 10¹⁷ to 10²¹ per cm³ that give the coefficient the carriers' own sign, and leave the Fermi level within 0.5 eV of the gap. At 600 and 900 K it is still rising at one of those limits.", "The remaining notes are on the crystal's structure and ground state.", "The crystal lies 13 meV per atom above another structure of this formula, a measured one (COD 4501809) in space group I4_1/amd."]}, "run_times": {"this_property": ["r²SCAN+SOC single point with band energies, 3 runs (12 atoms, 60 k-points): from 6 s (bands at 19 k-points) to 23 s (bands at 115 k-points) on 16 vCPUs, summing to 37 s.", "BoltzTraP2, band interpolation and Boltzmann transport (12 atoms, 14 bands, 158 irreducible k-points): 8 s on 4 vCPUs (AMD EPYC).", "BoltzTraP2, band interpolation and search for valleys (12 atoms, 14 bands, 158 irreducible k-points): 4 s on 4 vCPUs (AMD EPYC).", "Together these used 11 vCPU-minutes."]}}